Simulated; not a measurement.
{"formula": "Ag2CdSiSe3S", "space_group": "Cm", "property": "point defect", "of": {"defect": "Al on Si's site"}, "method": {"name": "r²SCAN+rVV10 supercell at one k-point, searched from several starting structures in PBEsol, corrected for its size, and set against HSE06's band edges", "program": "VASP 6.6.1, with our DFT code for the band edges and the permittivity, and pydefect 0.10.1 for the correction", "known_error": "Twenty-four acceptors' levels were 0.26 eV from measured ones on average, and mostly too deep; formation energies were 0.5 eV off for Schottky and Frenkel pairs, nearly all in halides, and a like calculation of neutral oxygen vacancies was 0.8 eV off."}, "notes": ["Charges from +1 to −1 were calculated, in a supercell of 48 atoms whose images lie 10.8 Å apart. There, at one mean-value k-point, away from Γ, VASP relaxed eleven defect structures with PBEsol, and then, with r²SCAN+rVV10, the best at each charge that the defect held. A relaxation stops, often at its first step in the second functional, once it is predicted to gain under 4 meV more in the first or 8 meV in the second, and that gain is counted. One that runs out of steps may have up to 50 meV left. The size correction (after Kumagai and Oba) uses a static permittivity of 8.9 to 10.6 by axis.", "Only the nearest neighbours are listed, so longer bonds may be left out.", "The remaining notes are on the crystal's structure and ground state.", "r²SCAN+rVV10 puts Cu's and Ag's filled d levels too high, so such a compound's gap is typically 0.6 to 1.1 eV too narrow, and can close."], "caution": "Some of these results are doubtful; see the notes after them.", "values": {"host_band_gap_eV": 1.52, "stable_charges": [0, -1], "transition_levels": [{"charges": "0/-1", "above_valence_band_eV": 0.11, "below_conduction_band_eV": 1.41, "kind": "shallow acceptor"}], "formation_energy_with_fermi_level_at_valence_band_top_eV": {"0": 0.8, "-1": 0.91}, "formation_energy_with_fermi_level_in_mid_gap_eV": 0.15, "growth_for_these_energies": {"favours_the_defect": "most", "chemical_potentials_from_elements_at_0_K_eV": {"Al": -2.58, "Si": -1.49}, "in_equilibrium_with": ["the phases into which the crystal would decompose, in its place", "solid SiS₂ from the Materials Project", "solid Ag₈SiSe₆ from Alexandria", "solid AgSe₂ (structure by analogy)", "solid AgAlS₂ from the Materials Project", "solid AgAlSe₂ from the Materials Project"]}}, "structure": {"cell": {"a": 8.05, "b": 8.149, "c": 7.134, "beta": 123.69}, "sites": [["Ag", "4b", 0, 0.2303, 0], ["Cd", "2a", 0.5122, 0, 0.4839], ["Si", "2a", 1.0114, 0, 0.4836], ["Se", "2a", 0.6703, 0, 0.2408], ["Se", "4b", 0.1157, 0.2221, 0.7178], ["S", "2a", 0.1257, 0, 0.2758]], "relaxed_in": "r²SCAN+rVV10", "starting_structure": "a calculated one from the Open Quantum Materials Database"}, "ground_state": {"method": "r²SCAN+rVV10", "program": "our DFT code", "energy_above_hull_meV_per_atom": 43, "magnetic_order": "none"}, "notes_on_the_results": {"notes": ["Aligned by the mean electrostatic potential, HSE06's valence-band top lies 0.39 eV below r²SCAN+rVV10's, and its conduction-band bottom 0.25 eV above r²SCAN+rVV10's, whose gap is 0.88 eV with the supercell's settings. Unless it is said below, a deep level stays put while those edges move, so its depth changes by that edge's shift.", "The level (0/−1) is shallow: no deeper state of its hole was found by a search that began in PBEsol, and a hydrogen-like model with a calculated band mass of 0.76 free-electron masses binds it by roughly 0.11 eV.", "At a charge of −1, it has 1 S at 2.24 Å and 3 Se at 2.37 Å, where Si had 1 S at 2.14 Å and 3 Se at 2.29 Å.", "These energies put the crystal 43 meV per atom above its competing phases of other formulas, so it is taken as level with them, which narrows the chemical potentials' range or fixes them.", "With the Fermi level at the valence-band top, the formation energy is 2.07 eV at a charge of +1. By these runs that charge is never stable, and in a larger cell the defect may not keep it.", "With the Fermi level less than 0.61 eV below the conduction-band bottom its energy is below zero, so it would form until it had pushed the Fermi level back."]}, "run_times": {"this_property": ["Our DFT code, r²SCAN single point, 2 runs (8 atoms): 14 s (60 k-points) and 16 s (200 k-points) on 4 vCPUs.", "Our DFT code, r²SCAN single point with band energies, 3 runs (8 atoms): from 15 s (128 k-points, bands at 10 k-points) to 46 s (128 k-points, bands at 173 k-points) on 4 vCPUs, summing to 81 s.", "Our DFT code, HSE06 single point with band energies (8 atoms, 75 k-points, bands at 2 k-points): 1.7 min on 16 vCPUs (AMD EPYC).", "Our DFT code, r²SCAN DFPT Γ-point phonons, permittivity and Born charges with their ground state (8 atoms, 128 k-points, 432-point k-mesh for the density and further k-points of its own for the field's response): 2.0 min on 16 vCPUs (AMD EPYC).", "pydefect, finite-size charge corrections, 10 runs: 2 to 3 s each on 4 vCPUs (AMD EPYC), summing to 25 s.", "Its runs, timed or not, include those on the perfect crystal, and any on an element, but not those behind its hull of competing phases."]}}